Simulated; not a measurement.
{"formula": "Ti6BiSb", "space_group": "Amm2", "property": "altermagnetism and spin splitting", "method": {"name": "r²SCAN", "program": "dft", "known_error": "Its classing of a given order agreed with a second analysis for all 137 antiferromagnets in our tests, so it is as sure as the calculated order and structure."}, "notes": ["The values leave out spin–orbit coupling.", "The remaining notes are on the crystal's structure and ground state.", "r²SCAN can give a metal moments that are too large, or that the real one lacks, and can choose the wrong order."], "caution": "The crystal's structure or ground state is in some doubt; see the notes after the results.", "values": {"is_altermagnet": false, "largest_spin_moment_within_a_sphere_μB": 0.76}, "structure": {"cell": {"a": 4.778, "b": 6.21, "c": 9.827}, "sites": [["Ti", "2a", 0, 0, 0], ["Ti", "2b", 0.5, 0, 0.2598], ["Ti", "4d", 0, 0.2349, 0.724], ["Ti", "4e", 0.5, 0.242, 0.5384], ["Bi", "2a", 0, 0, 0.4615], ["Sb", "2b", 0.5, 0, 0.7985]], "relaxed_in": "r²SCAN", "starting_structure": "a calculated one from the Alexandria database"}, "ground_state": {"method": "r²SCAN", "program": "dft", "energy_above_hull_meV_per_atom": 27, "magnetic_order": "antiferromagnetic"}, "notes_on_the_results": {"notes": ["In the calculated order, spins are parallel out to 2.92 Å, and opposed in all of the Ti1–Ti3 pairs at 3.08 Å and in all of the Ti2–Ti4 pairs at 3.12 Å. That leaves out the Ti atoms with smaller moments. An element's sites are numbered as they come in the structure. The real crystal's pattern can be another.", "It isn't an altermagnet, since a translation takes one spin's atoms to the other's, which makes the two spins' bands the same at every k-point. None of the orders that were searched is one.", "The remaining notes are on the crystal's structure and ground state.", "Another structure of this formula, one from our own calculations in space group F4_132, lies 18 meV per atom below the crystal.", "In its magnetic order, a distortion strains the crystal by up to 1.2% and shifts atoms by up to 0.05 Å, which is averaged out in the structure that is given."]}}